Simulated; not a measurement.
{"formula": "MnCr2Se4", "space_group": "C2/m", "property": "lattice thermal conductivity", "of": {"temperature_K": 300}, "method": {"name": "the phonons' Boltzmann equation with three-phonon, four-phonon and isotope scattering but none by spins, and wave-like tunnelling between branches, on forces from r²SCAN", "program": "The DFT code, phono3py 4.13 and FourPhonon 1.3, with our own scripts for the force constants", "known_error": "In our test of r²SCAN near 300 K on 44 crystals that are bonded in three dimensions, it lay typically 13% above single crystals' measured values and 50% above polycrystals', and one in ten was off by a factor of 2. None of those was a metal or a magnet, or held hydrogen."}, "notes": ["The crystal is taken as perfectly ordered, and any mixing of its elements on one kind of site, as in a solid solution, would usually lower the conductivity, and greatly if their masses differ widely.", "The conductivity is a mean over directions, for the perfect lattice as it is at 0 K, whether or not that survives to this temperature.", "The force constants were fitted to the forces in 100 randomly displaced supercells, with Born charges found by perturbation theory with PBEsol+U, on the crystal as relaxed in that, with a U of 2.8 eV on Cr and 3.9 eV on Mn.", "The strongest bonds set the cubic forces' share, which says little of a loosely held atom.", "The carriers' medians are weighted by the heat that each mode carries, and that of the free path needn't be the product of the other two. These medians follow whichever modes still carry the heat, so more scattering can raise them.", "The carriers' speed along a direction is only its part that way, and the figures that name no direction are of the mean.", "Branches are counted from the lowest at each wavevector.", "The phonons' mesh has 1,530 wavevectors, and a listed mode's share of the heat is that of all its equivalent wavevectors together. The modes nearest Γ also stand for the longer waves that the mesh misses, so their shares, and those of the lowest frequencies, depend on the mesh.", "Tunnelling between branches is in the conductivity, and is left out of the shares of the heat and of the medians.", "The grains' walls are taken to scatter every phonon. The values by axis within one grain have the bulk crystal's tunnelling.", "An element's sites are numbered in the order in which the structure lists them.", "The heat capacity and the diffusivity too are the vibrations' alone.", "Wavevectors q are in the reciprocal axes of the conventional cell.", "The remaining notes are on the crystal's structure and ground state.", "A real form can lie above another if it is made at high pressure or temperature. DFT can also misrank two forms, as r²SCAN puts rutile above anatase, and hcp Co above bcc.", "r²SCAN can choose the wrong magnetic order, or give one to a crystal that really has none."], "caution": "The crystal's structure or ground state is in some doubt; see the notes after the results.", "values": {"conductivity_W_per_m_K": 4.2, "conductivity_by_axis_W_per_m_K": {"a": 2.9, "b": 5.9, "c": 4.2}, "principal_conductivities_W_per_m_K": [2.5, 4.2, 5.9], "isotopically_pure_conductivity_W_per_m_K": 4.3, "conductivity_in_100_nm_grains_W_per_m_K": 3.2, "conductivity_by_axis_within_one_100_nm_grain_W_per_m_K": {"a": 2.1, "b": 4.7, "c": 3.1}, "frequency_below_which_heat_is_carried_in_100_nm_grains_cm-1": {"50%": 76, "90%": 145}, "percent_of_heat_by_the_lowest_three_branches_in_100_nm_grains": 70, "lattice_thermal_diffusivity_mm2_per_s": 2.2, "isochoric_heat_capacity_MJ_per_m3_K": 1.9, "heat_carriers": {"median_free_path_nm": 20, "median_speed_km_per_s": 2.3, "median_lifetime_ps": 8.9, "percent_of_heat_capacity_that_carries_half_the_heat": 2.4}, "heat_carriers_along_the_best_direction": {"median_speed_km_per_s": 1.7, "median_lifetime_ps": 8.1, "percent_of_heat_capacity_that_carries_half_the_heat": 2.3}, "heat_carriers_along_the_worst_direction": {"median_speed_km_per_s": 1.4, "median_lifetime_ps": 10, "percent_of_heat_capacity_that_carries_half_the_heat": 0.74}, "frequency_below_which_heat_is_carried_cm-1": {"50%": 63, "90%": 130}, "percent_of_heat_by_frequency_cm-1": {"0 to 20": 8, "20 to 40": 19, "40 to 60": 19, "60 to 80": 18, "80 to 100": 15, "100 to 120": 9, "120 to 140": 5, "140 to 160": 2, "160 to 180": 2, "over 180": 4}, "percent_of_heat_by_branch": {"1": 21, "2": 27, "3": 28, "4": 4, "5": 5, "6": 3, "7 to 21": 12}, "modes_that_carry_the_most_heat": [{"branch": 3, "at": "q = (0, 1/17, 0)", "equivalent_wavevectors": 2, "frequency_cm-1": 26, "speed_km_per_s": 4.8, "lifetime_ps": 52, "percent_of_heat": 1.9}, {"branch": 3, "at": "q = (1/5, 0, 0)", "equivalent_wavevectors": 2, "frequency_cm-1": 22, "speed_km_per_s": 4.0, "lifetime_ps": 74, "percent_of_heat": 1.8}, {"branch": 1, "at": "q = (1/5, 1/17, 0)", "equivalent_wavevectors": 4, "frequency_cm-1": 17, "speed_km_per_s": 2.4, "lifetime_ps": 100, "percent_of_heat": 1.7}, {"branch": 3, "at": "q = (0, 1/17, 1/9)", "equivalent_wavevectors": 4, "frequency_cm-1": 40, "speed_km_per_s": 4.7, "lifetime_ps": 24, "percent_of_heat": 1.5}, {"branch": 3, "at": "q = (1/5, 1/17, −1/9)", "equivalent_wavevectors": 4, "frequency_cm-1": 38, "speed_km_per_s": 4.5, "lifetime_ps": 24, "percent_of_heat": 1.4}, {"branch": 3, "at": "q = (1/5, 0, −1/9)", "equivalent_wavevectors": 2, "frequency_cm-1": 29, "speed_km_per_s": 4.6, "lifetime_ps": 36, "percent_of_heat": 1.4}, {"branch": 3, "at": "q = (0, 0, 1/9)", "equivalent_wavevectors": 2, "frequency_cm-1": 29, "speed_km_per_s": 4.4, "lifetime_ps": 30, "percent_of_heat": 1.0}, {"branch": 2, "at": "q = (0, 1/17, 0)", "equivalent_wavevectors": 2, "frequency_cm-1": 15, "speed_km_per_s": 2.8, "lifetime_ps": 76, "percent_of_heat": 1.0}], "heat_capacity_weighted_anharmonic_linewidth_percent_of_frequency": 1.4, "cubic_forces_at_classical_thermal_displacements_percent_of_harmonic": 18, "four_phonon_percent_of_heat_carrying_phonons_scattering": 7, "tunnelling_percent_of_conductivity": 3}, "structure": {"cell": {"a": 13.728, "b": 3.69, "c": 6.399, "beta": 117.77}, "sites": [["Mn", "2a", 0, 0, 0], ["Cr", "4i", 0.2565, 0, 0.2681], ["Se", "4i", 0.132, 0, 0.461], ["Se", "4i", 0.3635, 0, 0.0272]], "relaxed_in": "r²SCAN", "starting_structure": "a calculated one from the Materials Project"}, "ground_state": {"method": "r²SCAN", "program": "dft", "energy_above_hull_meV_per_atom": 27, "magnetic_order": "antiferromagnetic"}, "notes_on_the_results": {"notes": ["The direction of the lowest principal value lies along the normal to b and c.", "The forces are those of the antiferromagnetic state that was calculated, at 0 K. Its spins then have less symmetry than the crystal, so the fit averages the force constants over their domains, and misses the harmonic forces by 3.3%. Heat that the spins carry is left out, and so is their scattering of phonons. That scattering would lower the lattice's part, above all where the spins are disordered. In our test at 300 K, MnF₂, MnO and MnTe, and NiO and Fe₂O₃ with a U, came out at 0.7 to 1.4 times their measured conductivities, but Cr₂O₃ at 3.4 times.", "The conductivity would be 9% higher without four-phonon scattering, and 1% lower in the relaxation-time approximation.", "Our own correction for the longest sound waves, which phono3py's mesh samples poorly, gives 8% of the conductivity.", "Tunnelling isn't calculated again for the mean values without four-phonon scattering, with one isotope of each element and in grains, but is held at 0.14 W/(m K).", "By the fitted force constants, the lowest optical mode at Γ is 96 cm⁻¹, moving the atoms mostly along b, with 72% of its kinetic energy on Mn and 19% on Se (17% on Se1); and the lowest mode of the waves that double the cell, at the zone-boundary point q = (1, 0, 0), is 47 cm⁻¹, moving the atoms mostly along b, with 70% of its kinetic energy on Se (43% on Se1 and 27% on Se2) and 30% on Cr.", "A separate calculation of its harmonic spectrum, by frozen waves, found no imaginary mode at its own wavevectors.", "The remaining notes are on the crystal's structure and ground state.", "The crystal lies 27 meV per atom above another structure of this formula, one built by analogy with a form of MnCr₂S₄, in space group Fd-3m.", "A non-collinear magnetic order, of which none was calculated, is likely to be lower.", "In its magnetic order, a distortion shifts atoms by up to 0.03 Å, which is averaged out in the structure that is given.", "Without a U, the gap in r²SCAN of a compound with moments on an open d shell can be several times too narrow."]}, "run_times": {"this_property": ["Drawing of randomly displaced supercells: 1 s on 4 vCPUs (AMD EPYC).", "r²SCAN single point, 104 runs (spin-polarised): from 27 s (42 atoms, 10 k-points) to 1.9 min (70 atoms, 10 k-points) on 16 vCPUs (AMD EPYC), summing to 1.8 h.", "PBEsol+U single point, 3 runs (14 atoms, spin-polarised): from 7 s (24 k-points, light settings) to 10 s (30 k-points) on 4 vCPUs (AMD EPYC), summing to 26 s.", "PBEsol+U single point, 2 runs (14 atoms, spin-polarised): 20 s (120 k-points) and 21 s (192 k-points) on 16 vCPUs (AMD EPYC).", "PBEsol+U relaxation (14 atoms, 72 k-points, spin-polarised, 5 steps): 20 s on 16 vCPUs (AMD EPYC).", "PBEsol+U search for the lowest filling of the orbitals (14 atoms, 8 k-points, spin-polarised, light settings): 31 s on 4 vCPUs (AMD EPYC).", "PBEsol+U single point with band energies, 4 runs (14 atoms, 120 k-points, spin-polarised): from 21 s (bands at 10 k-points) to 59 s (bands at 151 k-points) on 16 vCPUs (AMD EPYC), summing to 2.2 min.", "PBEsol+U DFPT permittivity and Born charges with their ground state (14 atoms, 120 k-points, 1,296-point k-mesh for the field's response in a reduced basis, spin-polarised): 18 min on 32 vCPUs (Intel Xeon).", "phono3py and FourPhonon, phonon Boltzmann transport with three-phonon scattering and randomly sampled four-phonon processes, after a fit of force constants to given forces (7 atoms, 1,530 three-phonon q-points): 6.8 min on 16 vCPUs (AMD EPYC).", "Together these used 41 vCPU-hours."]}}